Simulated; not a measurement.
{"what": "The passage of one B atom through monolayer h-BN with a Stone–Wales defect.", "series": ["Non-metal atoms through monolayer h-BN with a Stone–Wales defect (the atom changes)", "B atoms through openings in monolayer h-BN (the opening changes)", "B atoms through sheets with a Stone–Wales defect (the sheet changes)"], "method": "Plane-wave PAW DFT in VASP 6.6.1, with Gaussian smearing of 0.01 eV, and a correction of the energy for the cell's dipole. Structures, and every value that names no other method, are from r²SCAN+rVV10 on Γ alone, at its own lattice constant. Structures, paths and vibrations are on quicker settings (450 eV, coarser grids and softer datasets), and the values under energies are single points at 500 eV. At each minimum and top the next lower total moment was tried too. So was the next higher, if the free guest and the empty sheet have that much, if moments were opposed, or if the gap for turning a spin was under 1.2 eV. Where a low-lying state had two or more unpaired electrons on separate atoms, one start with those opposed was tried as well. The periodic cell is neutral, with one guest, and the sheet free-standing, with no substrate or field. Spin is collinear, with no spin–orbit coupling. Energies are static, with no zero-point or thermal terms, except where they say so.", "search": "The learned potential PET-MAD-S 1.6 proposed the structures: it dropped the atom on up to ten spots of each face (or of one, where they're alike) and put it at 16 random places in the sheet, all within 2.5 Å of the defect's middle, and relaxed 5 ways through, of which 1 had its minima relaxed in DFT. The minima and tops given here were then relaxed in r²SCAN+rVV10, with every atom free and the cell fixed, by our own optimiser. A hop's images were roughly relaxed across it, each with a spring to its proposed place, and its saddle was then converged with no spring. A saddle's order was tested only in the guest's own vibrations. The atom was also dropped into the widest channel in r²SCAN+rVV10 itself, and straight over the potential's best landing if that lay within the sheet and no other drop had reached it. The path is the lowest over all those hops, which may be joined through copies by symmetry. Hops that looked far lower than the highest weren't climbed. No path was tried on which the atom stays behind in place of one of the sheet's, or carries one away, so a lower route may exist.", "lab_check": "This kind missed its only measured barrier: r²SCAN+rVV10 gives 4.2 eV for H through flat graphene, four times the 1.0 eV that one lab infers for it (Sun et al., arXiv:1912.09220), perhaps of another process. H's binding to graphene is within 3% of a value inferred from its lifetime on graphite, and Si's bond in graphene's vacancy within 4% of its imaged length. Six of seven observed sites or moments are right. The exception is H on h-BN, which is seen on B in a thin film, and here rests unbonded. Nothing is checked for the chalcogenides, or for a barrier at a defect.", "known_errors": "The search can miss a lower path or minimum. Two random cases that were searched again, harder and from another seed, gave the same within 1 meV, which is too few to say how often. The cell's size is still untested for atoms. The other functionals are at the main one's lattice constant, so part of their spread is strain. In graphene and h-BN, RPBE gains about 0.8 eV for each Å by which the sheet's bonds lengthen in all, which can be most of a low barrier, and rev-vdW-DF2 a third of that. ", "definitions": "A minimum counts if the guest has pulled none of the sheet's atoms from its place and lies within 3.3 Å of the defect's axis, or else only where no other was found. A landing is the lowest such one that an atom dropped from that side relaxed into, which can lie within the sheet, or any lower one on the paths at over 0.5 Å from the middle on that side, if the way from there has the same top. A barrier is the path's top over that landing, so it leaves out the energy to get away again afterwards. The binding energy is the free atom's and the empty sheet's, less that of the deepest minimum that counts, which needn't lie on the path. A height is over the sheet's middle plane, as that lies about the atom. ", "empty_sheet": {"cell": "B36N36", "lattice_constant_A": 2.498, "faces_are_alike": false, "widest_straight_channel_radius_to_the_nuclei_A": 1.51, "buckling_A": 1.7, "cell_moment_muB": 0, "gap_between_the_cells_levels_at_Γ_eV": {"r²SCAN+rVV10": 3.95, "HSE06+D3(BJ)": 4.72}, "about": "It was relaxed from the lowest form that an earlier search, in our DFT code, had found from starts near the plain cut. One whose atoms have hopped to other sites could be lower.", "largest_move_as_the_opening_relaxed_A": 0.92}, "free_atom_moment_muB": {"r²SCAN+rVV10": 1.0, "HSE06+D3(BJ)": 1.0, "rev-vdW-DF2": 1.0, "RPBE+D3(0)": 1.0}, "outcome": "In the atom's deepest minimum the rotated bond has turned back, so the defect is gone, which gains the sheet alone 7.1 eV in r²SCAN+rVV10. The lowest path that was found goes by way of that healed sheet, so its top is no barrier for passing through the defect, and neither that nor a binding energy is given.", "landing_from_above": {"height_A": -0.72, "nearest_neighbours_A": {"N": [1.5], "B": [1.61, 1.63, 1.76]}, "moment_in_the_guest's_paw_sphere_muB": 0.17, "guest_bader_charge_e": 0.26, "largest_move_of_a_sheet_atom_A": 1.75, "sheet_bonds_opened": ["B–N from 1.49 to 2.66 Å"], "cell_moment_muB": {"r²SCAN+rVV10": 1.0, "HSE06+D3(BJ)": 1.0, "rev-vdW-DF2": 1.0, "RPBE+D3(0)": 1.0}, "gap_between_the_cells_levels_at_Γ_eV": {"r²SCAN+rVV10": 1.18, "HSE06+D3(BJ)": 1.73}}, "landing_from_below": {"height_A": -1.28, "nearest_neighbours_A": {"N": [1.41, 1.43]}, "moment_in_the_guest's_paw_sphere_muB": 0.39, "guest_bader_charge_e": 1.56, "largest_move_of_a_sheet_atom_A": 1.64, "sheet_bonds_opened": ["N–N from 1.45 to 2.42 Å"], "cell_moment_muB": {"r²SCAN+rVV10": 1.0, "HSE06+D3(BJ)": 1.0, "rev-vdW-DF2": 1.0, "RPBE+D3(0)": 1.0}, "gap_between_the_cells_levels_at_Γ_eV": {"r²SCAN+rVV10": 2.53, "HSE06+D3(BJ)": 3.16}}, "deepest_minimum": {"nearest_neighbours_A": {"N": [1.43, 1.43, 1.48]}, "moment_in_the_guest's_paw_sphere_muB": 0.0, "guest_bader_charge_e": 2.26, "largest_move_of_a_sheet_atom_A": 1.81, "sheet_bonds_opened": ["B–N from 1.46 to 3.10 Å", "N–N from 1.45 to 2.50 Å"], "sheet_bonds_made": ["B–N from 2.65 to 1.57 Å"], "cell_moment_muB": {"r²SCAN+rVV10": 1.0, "HSE06+D3(BJ)": 1.0, "rev-vdW-DF2": 1.0, "RPBE+D3(0)": 1.0}, "gap_between_the_cells_levels_at_Γ_eV": {"r²SCAN+rVV10": 1.78, "HSE06+D3(BJ)": 2.51}}, "path": {"about": "From above to below, in r²SCAN+rVV10 on the quicker settings. Energies count from the landing from above, and the images' include the smearing's entropy. Images are only roughly relaxed, on springs, and can lie a few per cent over a saddle. Of two humps in a hop that mirror each other only one was climbed.", "steps": [{"minimum_eV": 0.0, "height_A": -0.72, "nearest_neighbours_A": {"N": [1.5], "B": [1.61, 1.63, 1.76]}}, {"hop": "it gave no reliable top"}, {"minimum_eV": -3.71, "height_A": 0.14, "nearest_neighbours_A": {"N": [1.43, 1.43, 1.48]}}, {"hop": "climbed", "top_eV": -1.81, "images_height_A": [0.14, 0.03, -0.13, -0.25, -0.37, -0.24, -0.44, -0.41, -0.35, -0.3, -0.23, -0.15], "images_eV": [-3.71, -3.54, -3.46, -3.11, -2.37, -1.81, -2.23, -2.0, -2.48, -2.98, -3.54, -3.71], "images_cell_moment_muB": [1.0, 1.0, 1.0, 1.0, 1.0, 1.0, 1.0, 1.0, 1.0, 1.0, 1.0, 1.0], "its_dips_relaxed": [{"minimum_eV": -3.08, "height_A": -0.32, "nearest_neighbours_A": {"N": [1.45, 1.46, 1.46]}}]}, {"minimum_eV": -3.71, "height_A": -0.15, "nearest_neighbours_A": {"N": [1.43, 1.43, 1.48]}}, {"hop": "climbed", "top_eV": -1.22, "images_height_A": [-0.15, -0.32, -0.45, -0.89, -1.28], "images_eV": [-3.71, -3.37, -2.57, -1.22, -1.94], "images_cell_moment_muB": [1.0, 1.0, 1.0, 1.0, 1.0]}, {"minimum_eV": -1.94, "height_A": -1.28, "nearest_neighbours_A": {"N": [1.41, 1.43]}}], "crosses_this_far_from_the_axis_A": 0.8}, "structures": {"about": "Cartesian positions in Å, from r²SCAN+rVV10, of the guest and then of 24 of the sheet's atoms about its way.", "cell": [[14.99, 0.0, 0.0], [-7.495, 12.982, 0.0], [0.0, 0.0, 14.0]], "empty": ["B -0.38 -0.44 -0.42", "N 0.29 0.62 0.12", "B -1.72 2.44 0.19", "N -0.36 1.89 0.39", "B 1.82 -3.98 -0.36", "B 0.43 -1.91 -0.62", "N 1.75 -2.51 -0.37", "B 1.76 0.65 0.35", "N 2.94 -0.26 0.14", "B 0.74 2.72 0.74", "N 1.97 1.98 0.81", "N 0.67 4.13 0.79", "B 2.96 -1.72 -0.10", "N 4.25 -2.46 -0.06", "B 4.28 0.40 0.23", "B 3.22 2.63 0.69", "N 4.40 1.84 0.44", "N -3.21 -2.63 -0.65", "B -3.01 0.27 -0.34", "N -1.82 -0.55 -0.61", "N -2.97 1.72 -0.07", "B -0.67 -4.13 -0.66", "B -1.95 -1.98 -0.77", "N -0.71 -2.73 -0.89"], "landing_from_above": ["B 0.63 -0.27 -1.15", "B -0.82 -0.24 -0.41", "N -0.53 0.64 -1.42", "B -1.82 2.53 -0.47", "N -0.56 2.00 -0.95", "B 1.86 -3.94 -0.06", "B 0.48 -1.83 -0.34", "N 1.82 -2.48 -0.22", "B 2.03 0.42 -0.72", "N 3.19 -0.33 -0.36", "B 0.71 2.61 -0.65", "N 1.97 1.87 -0.62", "N 0.67 4.00 -0.30", "B 3.10 -1.78 -0.24", "N 4.35 -2.51 -0.08", "B 4.42 0.37 -0.16", "B 3.19 2.56 -0.27", "N 4.42 1.82 -0.14", "N -3.16 -2.60 0.60", "B -3.11 0.33 0.18", "N -1.91 -0.49 0.39", "N -3.04 1.74 -0.17", "B -0.62 -4.02 0.26", "B -1.92 -1.92 0.46", "N -0.66 -2.58 0.18"], "landing_from_below": ["B -0.46 0.89 -1.79", "B -0.21 -0.55 -0.25", "N 0.55 0.00 -1.33", "B -1.86 2.63 -0.58", "N -0.62 2.11 -1.09", "B 1.84 -3.96 0.39", "B 0.50 -1.89 0.44", "N 1.80 -2.50 0.29", "B 1.85 0.47 -0.80", "N 3.02 -0.33 -0.41", "B 0.65 2.68 -0.68", "N 1.89 1.92 -0.69", "N 0.63 4.05 -0.26", "B 3.02 -1.76 -0.06", "N 4.30 -2.48 0.00", "B 4.32 0.37 -0.31", "B 3.13 2.58 -0.36", "N 4.36 1.82 -0.30", "N -3.15 -2.56 0.41", "B -2.96 0.31 -0.18", "N -1.71 -0.50 -0.01", "N -3.03 1.78 -0.36", "B -0.65 -4.06 0.66", "B -1.89 -1.89 0.43", "N -0.68 -2.64 0.74"], "deepest_minimum": ["B -0.68 0.41 -0.14", "B 0.61 -0.75 -1.91", "N 0.61 -0.30 -0.37", "B -1.90 2.55 0.04", "N -0.65 1.83 -0.01", "B 1.86 -3.96 -0.07", "B 0.61 -1.86 -0.51", "N 1.87 -2.53 -0.19", "B 1.89 0.41 -0.14", "N 3.10 -0.34 -0.12", "B 0.61 2.55 0.01", "N 1.86 1.83 -0.01", "N 0.61 3.98 0.07", "B 3.10 -1.80 -0.11", "N 4.35 -2.51 0.01", "B 4.36 0.38 -0.01", "B 3.11 2.55 0.04", "N 4.35 1.82 0.04", "N -3.14 -2.51 0.01", "B -3.14 0.38 -0.01", "N -1.89 -0.34 -0.12", "N -3.14 1.82 0.04", "B -0.65 -3.96 -0.07", "B -1.89 -1.80 -0.11", "N -0.66 -2.53 -0.19"]}, "run_times": ["r²SCAN+rVV10 relaxations of the perfect sheet's unit in VASP, at eight lattice constants (2 atoms): 412 s on 8 vCPUs (AMD EPYC).", "r²SCAN+rVV10 relaxation in VASP, with any trials of other spin states, 13 runs (72 to 73 atoms): 257 to 16,839 s each on 16 vCPUs (AMD EPYC, Intel Xeon).", "a search for resting places and paths, by the learned potential PET-MAD-S 1.6 (73 atoms): 1,232 s on 8 vCPUs (AMD EPYC).", "r²SCAN+rVV10 relaxation of one image across its path, in VASP, 62 runs (73 atoms): 709 to 9,820 s each on 16 vCPUs (AMD EPYC, Intel Xeon).", "r²SCAN+rVV10 search for a saddle in VASP, which didn't settle, 4 runs (73 atoms): 4,480 to 9,295 s each on 16 vCPUs (AMD EPYC, Intel Xeon).", "r²SCAN+rVV10 search for a saddle in VASP, with the guest's vibrations and any trials of other spin states there, 2 runs (73 atoms): 14,502 to 17,200 s each on 16 vCPUs (AMD EPYC).", "single points in VASP, with any trials of other spin states, by r²SCAN+rVV10, rev-vdW-DF2, RPBE+D3(0), 4 runs (72 to 73 atoms): 386 to 1,397 s each on 16 vCPUs (AMD EPYC, Intel Xeon).", "single points in VASP, with any trials of other spin states, by r²SCAN+rVV10, HSE06+D3(BJ), 4 runs (72 to 73 atoms): 375 to 660 s each on 32 vCPUs (AMD EPYC).", "single points in VASP, with any trials of other spin states, by r²SCAN+rVV10, rev-vdW-DF2, RPBE+D3(0) (1 atoms): 561 s on 8 vCPUs (AMD EPYC).", "single points in VASP, with any trials of other spin states, by r²SCAN+rVV10, HSE06+D3(BJ) (1 atoms): 207 s on 8 vCPUs (AMD EPYC).", "single points in VASP, with any trials of other spin states, by r²SCAN+rVV10 (1 atoms): 112 s on 8 vCPUs (AMD EPYC)."]}